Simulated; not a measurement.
{"formula": "C14H34N4O4", "space_group": "P-1", "property": "Bader charges", "method": {"name": "r²SCAN+rVV10, with Bader's analysis of the density", "program": "our DFT code", "known_error": "In our tests on over 100 crystals, our DFT code's and VASP's mean charges of an element differed by 0.01 e in the median, and by about 0.3 e at most, in perchlorates, where our DFT code's match a calculation with all the electrons."}, "notes": ["Sites are numbered by element in the order of the structure's list, and are given only where an element's atoms differ by 0.05 e or more.", "A Bader charge is not an oxidation state: in a salt it's usually smaller, and in an alloy it also counts how the atoms share the space.", "Our own script averages the atoms' charges, and gives any maximum of the density on a bond between two like atoms of a non-metal or metalloid to those atoms.", "The remaining notes are on the crystal's structure and ground state.", "In a crystal of molecules, the gap in r²SCAN+rVV10 was typically 35 to 45% narrower than by G₀W₀ in our tests."], "values": {"mean_charges_e": {"C": 0.38, "H": 0.15, "O": -1.24, "N": -1.34}, "charges_of_unlike_sites_e": {"C1": 0.03, "C2": 0.03, "C3": 0.02, "C4": 0.03, "C5": 0.02, "C6": 0.49, "C7": 2.02, "H1": 0.01, "H2": -0.01, "H3": 0.01, "H4": -0.02, "H5": -0.01, "H6": -0.01, "H7": 0.62, "H8": 0.49, "H9": 0.49, "H10": -0.03, "H11": -0.01, "H12": 0.49, "H13": -0.02, "H14": 0.0, "H15": 0.01, "H16": 0.02, "H17": 0.49, "O1": -1.18, "O2": -1.3}, "mean_basin_volumes_Å3": {"C": 7.4, "H": 5.5, "O": 16.0, "N": 16.7}}, "structure": {"cell": {"a": 5.107, "b": 7.276, "c": 11.873, "alpha": 86.36, "beta": 80.02, "gamma": 76.03}, "sites": [["C", "2i", 0.0243, 0.3595, 0.1373], ["C", "2i", 0.0624, 0.9135, 0.9631], ["C", "2i", 0.1124, 0.631, 0.2375], ["C", "2i", 0.1487, 0.1859, 0.064], ["C", "2i", 0.2367, 0.4595, 0.1624], ["C", "2i", 0.3273, 0.7255, 0.2645], ["C", "2i", 0.4194, 0.7643, 0.5782], ["H", "2i", -0.0001, 0.5872, 0.3178], ["H", "2i", 0.0364, 0.2654, 0.8047], ["H", "2i", 0.0873, 0.6829, 0.7818], ["H", "2i", 0.1276, 0.5409, 0.9056], ["H", "2i", 0.1783, 0.9549, 0.8827], ["H", "2i", 0.2127, 0.8129, 1.0062], ["H", "2i", 0.1916, 0.8206, 0.419], ["H", "2i", 0.1672, 0.9962, 0.6541], ["H", "2i", 0.1605, 0.2857, 0.431], ["H", "2i", 0.2653, 0.2273, 0.9838], ["H", "2i", 0.2984, 0.0861, 0.1078], ["H", "2i", 0.2844, 0.4545, 0.4921], ["H", "2i", 0.3482, 0.5033, 0.0816], ["H", "2i", 0.3896, 0.3589, 0.2041], ["H", "2i", 0.4267, 0.7856, 0.1866], ["H", "2i", 0.4862, 0.6216, 0.3011], ["H", "2i", 0.5173, 0.9832, 0.6507], ["O", "2i", 0.2116, 0.8788, 0.3418], ["O", "2i", 0.2274, 0.7037, 0.5497], ["N", "2i", 0.3193, 0.3277, 0.4537], ["N", "2i", 0.3651, 0.921, 0.6399]], "relaxed_in": "r²SCAN+rVV10", "starting_structure": "a measured one from the Crystallography Open Database"}, "ground_state": {"method": "r²SCAN+rVV10", "program": "our DFT code", "energy_above_hull_meV_per_atom": 57, "magnetic_order": "none"}, "notes_on_the_results": {"notes": ["The remaining notes are on the crystal's structure and ground state.", "Its volume ends 9% smaller than in the measured structure from which it began. The calculation leaves out thermal and zero-point expansion."]}, "run_times": {"this_property": ["Our DFT code, r²SCAN+rVV10 single point with Bader charges (56 atoms, 112 k-points): 25 s on 16 vCPUs (Intel Xeon)."]}}